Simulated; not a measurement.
{"formula": "FeSn", "space_group": "C2/m", "property": "electric field gradients and quadrupole couplings", "method": {"name": "r²SCAN", "program": "dft", "known_error": "In our tests on 74 crystals, none a known magnet or with a U, 83 quadrupole couplings lay typically 10% from the measured ones, but small ones can be far off, and in four salts with nearly degenerate d orbitals Fe's Mössbauer splittings were mostly 1.6 to 3 times too large."}, "notes": ["The gradients are for atoms at rest. Vzz is the tensor's principal value of largest size. A site's number counts its element's sites in the structure's order.", "Spin–orbit coupling is left out, which can move the gradients at and beside Sn. In our tests it moved some heavy elements' by next to nothing, and Bi's in Bi₂Se₃ by over half.", "The gradients are those of the magnetic state, whose order, uneven filling of the orbitals or slight distortion can give a site a gradient or an asymmetry that the structure's symmetry forbids. Where it makes a site's atoms differ, the largest is given.", "The remaining notes are on the crystal's structure and ground state.", "r²SCAN puts the magnetic metals Cr, Fe and Co too low in energy beside many of their compounds, so one that has been made can seem unstable, most of all where that element is among its competing phases. r²SCAN puts grey tin, the reference for Sn, about 0.1 eV per atom too far below white tin, the metal (against the real difference in Mehl et al., arXiv:2010.07168). So a metal's formation energy can be about 0.1 eV too high for each Sn atom, as our fit to measured intermetallics also finds, with a wide scatter. That changes its energy above the hull only where elemental Sn is a competing phase.", "r²SCAN can give a metal moments that are too large, or that the real one lacks, and can choose the wrong order."], "caution": "Some of these results are doubtful; see the notes after them.", "structure": {"cell": {"a": 12.689, "b": 4.39, "c": 5.307, "beta": 104.91}, "sites": [["Fe", "2a", 0, 0, 0], ["Fe", "2c", 0, 0, 0.5], ["Fe", "4i", 0.2024, 0, 0.3752], ["Sn", "4i", 0.186, 0, 0.8535], ["Sn", "4i", 0.4294, 0, 0.7029]], "relaxed_in": "r²SCAN", "starting_structure": "a guess, made by putting other elements into another crystal's structure, and relaxing or resizing it with learned potentials"}, "values": {"sites": {"Fe1": {"Vzz_1e21_V_per_m2": -3.08, "asymmetry": 0.79, "Vzz_axis": "at 19° to its shortest bond (to Fe)"}, "Fe2": {"Vzz_1e21_V_per_m2": -5.06, "asymmetry": 0.01, "Vzz_axis": "along c (towards a neighbouring Fe)"}, "Fe3": {"Vzz_1e21_V_per_m2": 1.09, "asymmetry": 0.83, "Vzz_axis": "at 34° to its shortest bond (to Sn)"}, "Sn1": {"Vzz_1e21_V_per_m2": 17.4, "asymmetry": 0.44}, "Sn2": {"Vzz_1e21_V_per_m2": -20.3, "asymmetry": 0.23}}}, "ground_state": {"method": "r²SCAN", "program": "dft", "energy_above_hull_meV_per_atom": 139, "magnetic_order": "ferromagnetic"}, "notes_on_the_results": {"notes": ["By Löwdin's projections, Fe1's d orbitals hold 6.83 electrons, and dxy + dx²−y² − (dxz + dyz)/2 − dz² is −0.01, with z along the axis of Vzz; Fe2's d orbitals hold 6.82 electrons, and dxy + dx²−y² − (dxz + dyz)/2 − dz² is −0.12, with z along the axis of Vzz; Fe3's d orbitals hold 6.80 electrons, and dxy + dx²−y² − (dxz + dyz)/2 − dz² is 0.00, with z along the axis of Vzz. These counts move charge from anions to cations, so they compare only between sites with like neighbours, and to about 0.03 electron. A positive imbalance makes Vzz more positive, but uneven p orbitals, which aren't counted, often outweigh it.", "At Sn1 and Sn2, a coarser mesh of k-points may change the gradient by up to a quarter, or by 0.04 × 10²¹ V/m² where it is small.", "Where the asymmetry is near 1, Vzz's sign and axis say little.", "The remaining notes are on the crystal's structure and ground state.", "Another structure of this formula, a measured one (COD 1523159) in space group P6/mmm, lies 71 meV per atom below the crystal."]}, "run_times": {"this_property": ["r²SCAN single point with electric field gradients, 2 runs (8 atoms, spin-polarised): 75 s (1,500 k-points) and 3.4 min (3,120 k-points) on 16 vCPUs (AMD EPYC).", "r²SCAN single point (8 atoms, 768 k-points, spin-polarised): 88 s on 16 vCPUs (AMD EPYC).", "Together these used 98 vCPU-minutes."]}}